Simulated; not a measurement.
{"formula": "TiO2", "space_group": "I4_1/amd", "property": "a dopant's or impurity's charge states, levels and formation energy", "of": {"defect": "interstitial C"}, "series": ["Guests between the atoms in TiO2 (I4_1/amd)", "C between the atoms in different crystals"], "results": {"r²SCAN": {"method": {"name": "r²SCAN supercell at one k-point, searched from several starting structures in PBEsol, corrected for its size, and set against HSE06's band edges, with the energies of the states that are stable or nearly so from a larger supercell of 144 atoms", "program": "VASP 6.6.1 for the supercells and the alignment of the band edges, and our DFT code for the host's permittivities, gap in HSE06 and competing phases, with our own scripts for the search, the relaxations and the size correction", "known_error": "As it's run here, against 10 measured levels of interstitials (all in Si or Ge), this method was 0.08 eV off on average, or 7% of the gap (18% at worst), where guessing mid-gap is 27% off. Any that it didn't find in the gap (2) count as at its edge. That passed our mark. The tests of the method as it's run here weren't blind: the calculation, and our rules for which values count, were refined after results on those cases had been seen, though nothing was fitted to them. Formation energies were checked only for 8 interstitial 3d metals in Si, and were 0.43 eV (16%) from measured ones on average, and mostly too low.", "formation_energies": "They are VASP's, all lowered by 0.41 eV, which is our DFT code's difference from it on single points at a charge of +4, each with its own elements. That is because VASP's PAW files here are lighter. The codes' difference can change with the guest's valence and bonds, so at another charge most of that shift may not apply."}, "values": {"host_band_gap_in_HSE06_eV": 3.63, "stable_charges": [4, 0], "further_charges_may_be_stable": true, "transition_levels": [{"charges": "+4/0", "above_valence_band_eV": 3.5, "below_conduction_band_eV": 0.14}], "formation_energy_with_fermi_level_at_valence_band_top_eV": {"+4": -8.93, "+2": -1.77, "0": 5.05}, "formation_energy_with_fermi_level_in_mid_gap_eV": -1.67, "growth_for_these_energies": {"favours_the_defect": "most", "chemical_potentials_from_elements_at_0_K_eV": {"C": 0.0}, "in_equilibrium_with": ["elemental C"]}}, "bader_charges": {"method": "Bader's partition of r²SCAN's density in our DFT code, on VASP's structures and spins, in units of e. They are usually much smaller than formal charges.", "by_the_cell's_charge": {"+4": {"guest": 2.35, "nearest_neighbours": [{"element": "O", "count": 3, "mean_charge": -1.27, "in_the_perfect_crystal": -1.19}]}, "0": {"guest": 0.31, "nearest_neighbours": [{"element": "O", "count": 1, "mean_charge": -1.15, "in_the_perfect_crystal": -1.19}]}}}, "second_code": {"method": "Our DFT code repeated the stable states in r²SCAN as single points on VASP's structures and spins, with its own PAW files and its own energies of the elements. It then searched each for a lower electronic state, with the spin free and the atoms held. The structures, the band edges, any change in a larger supercell and any hydrogen-like estimate are taken from the first calculation, so those aren't checked.", "formation_energy_from_the_elements_in_mid_gap": {"dft_eV": -1.67, "difference_as_percent": -32.9}, "search_by_charge": {"+4": "It found no state more than 0.05 eV lower.", "0": "It found no state more than 0.05 eV lower."}}}, "HSE06": {"method": {"name": "HSE06 supercell at one k-point, with the atoms relaxed from where r²SCAN left them after a search in PBEsol, and also from where the other hybrid did, and corrected for its size, with r²SCAN's changes of energy in a larger supercell of 144 atoms", "program": "Our DFT code, after the semilocal runs in VASP 6.6.1, with our own scripts for the search, the relaxations and the size correction", "known_error": "As it's run here, against 9 measured levels of interstitials (all in Si or Ge), this method was 0.13 eV off on average, or 12% of the gap (28% at worst), where guessing mid-gap is 26% off. Any that it didn't find in the gap (2) count as at its edge. That missed our pass mark, since it lacked over a fifth of the levels. It gave no value for 1 more. The tests of the method as it's run here weren't blind: the calculation, and our rules for which values count, were refined after results on those cases had been seen, though nothing was fitted to them."}, "values": {"host_band_gap_eV": 3.67, "stable_charges": null, "transition_levels": [{"charges": "+4/+3", "above_valence_band_eV": 3.58, "below_conduction_band_eV": 0.09}, {"charges": "+3/+2", "above_valence_band_eV": null, "below_conduction_band_eV": null}, {"charges": "+2/+1", "above_valence_band_eV": null, "below_conduction_band_eV": null}, {"charges": "+1/0", "above_valence_band_eV": null, "below_conduction_band_eV": null}]}}, "DD-RSH-CAM": {"method": {"name": "DD-RSH-CAM supercell at one k-point, with the atoms relaxed from where r²SCAN left them after a search in PBEsol, and corrected for its size, with r²SCAN's changes of energy in a larger supercell of 144 atoms", "program": "Our DFT code, after the semilocal runs in VASP 6.6.1, with our own scripts for the search, the relaxations and the size correction", "known_error": "As it's run here, against 9 measured levels of interstitials (all in Si or Ge), this method was 0.23 eV off on average, or 20% of the gap (54% at worst), and mostly too high, where guessing mid-gap is 26% off. Any that it didn't find in the gap (2) count as at its edge. That missed our pass mark, since it lacked over a fifth of the levels. It gave no value for 1 more. The tests of the method as it's run here weren't blind: the calculation, and our rules for which values count, were refined after results on those cases had been seen, though nothing was fitted to them."}, "values": {"host_band_gap_eV": 4.66, "stable_charges": null, "transition_levels": [{"charges": "+4/+3", "above_valence_band_eV": 3.79, "below_conduction_band_eV": 0.87}, {"charges": "+3/0", "above_valence_band_eV": null, "below_conduction_band_eV": null}], "capture_of_a_carrier": {"charge_before": 3, "captures": "hole", "zero_phonon_line_eV": 3.79, "relaxation_energy_eV": 1.1, "mean_phonon_energy_meV": 89, "huang_rhys_factor": 12.3, "classical_barrier_to_nonradiative_capture_eV": 1.64, "emission_peak_if_radiative_eV": 2.69, "emission_width_at_300_K_eV": 0.76}}}}, "formation_energy_from_the_elements_in_mid_gap": {"about": "The guest comes from its element at 0 K, and any atom that it replaces returns to its own, so no compound limits their chemical potentials. The Fermi level is in the middle of HSE06's gap, and each method has its own lowest charge there. The elements have r²SCAN's structures and magnetic orders in each method, but for weak moments and moves worth under 0.05 eV, and any change that r²SCAN found in a larger supercell is added in each. Unless it's noted otherwise, the r²SCAN and rev-vdW-DF2 values are VASP's, shifted by our DFT code's difference from it on single points in r²SCAN. The HSE06 value comes from the same code and supercells as its levels, with no dispersion forces. The rev-vdW-DF2 value comes from single points in VASP on r²SCAN's structures and spins, at each charge within 0.5 eV of the lowest in r²SCAN. HSE06's and rev-vdW-DF2's formation energies haven't been checked against measurements. The shift of VASP's values is 0.41 eV downwards.", "r²SCAN": {"program": "VASP, shifted towards our DFT code", "charge": 4, "energy_eV": -1.67}, "HSE06": {"program": "our DFT code", "charge": 4, "energy_eV": -2.37, "by_charge_with_fermi_level_at_valence_band_top_eV": {"+4": -9.72, "+3": -6.14}}, "rev-vdW-DF2": {"program": "VASP, shifted towards our DFT code", "charge": 4, "energy_eV": -1.64}, "agreement": {"on_the_sign": "they agree", "spread_eV": 0.73, "spread_as_percent_of_the_mean_size": 39}}, "explaining_quantities": {"about": "These are for the first supercell, and the charges that came out stable, except those whose energy is only an estimate. Each functional relaxes from the last one's structure, and stops once it's predicted to gain under 8 meV more (16 in r²SCAN, after its first step), so distances may be a few hundredths of an Å off its own minimum, or still the last one's. One k-point can split bonds that should be equal, by as much as 6% for a soft centre in a narrow gap, and so a splitting of that size doesn't show a real distortion. A guest's move off its site may be false too. Orbitals are Kohn–Sham ones at the supercell's one k-point, which misses the band edges, and count from that functional's own valence-band top with no correction for the cell's charge, so they aren't transition levels. The nearest atoms needn't all be bonded.", "host_band_edges_on_r²SCAN's_structure_with_the_mean_potentials_aligned": {"r²SCAN": {"valence_band_top_eV": 0.0, "conduction_band_bottom_eV": 2.51}, "HSE06": {"valence_band_top_eV": -0.63, "conduction_band_bottom_eV": 3.0}}, "host_static_permittivity_in_r²SCAN_principal_values": [27.2, 58.1, 58.1], "r²SCAN": {"moments_and_shares": "within VASP's atomic spheres", "by_charge": {"+4": {"nearest_atoms_Å": {"O": [1.28, 1.29, 1.31], "Ti": [2.59]}, "largest_move_of_a_host_atom_Å": 0.77, "the_cell's_moment_μB": 0, "highest_filled_orbital": {"eV": -0.1, "percent_on_the_guest": 0}, "lowest_empty_orbital": {"eV": 2.91, "percent_on_the_guest": 0}}, "0": {"nearest_atoms_Å": {"O": [1.23], "Ti": [2.05, 2.11, 2.2]}, "largest_move_of_a_host_atom_Å": 1.25, "the_cell's_moment_μB": 0, "highest_filled_orbital": {"eV": 1.59, "percent_on_the_guest": 17}, "lowest_empty_orbital": {"eV": 2.71, "percent_on_the_guest": 12}}}}, "HSE06": {"moments_and_shares": "Hirshfeld's and Voronoi's, in our DFT code", "by_charge": {"+4": {"is_settled": false, "nearest_atoms_Å": {"O": [1.27, 1.27, 1.3], "Ti": [2.61]}, "largest_move_of_a_host_atom_Å": 0.78, "the_cell's_moment_μB": 0, "highest_filled_orbital": {"eV": -0.09, "percent_on_the_guest": 0}, "lowest_empty_orbital": {"eV": 4.13, "percent_on_the_guest": 0}}, "+3": {"is_settled": false, "nearest_atoms_Å": {"O": [1.27, 1.27, 1.3], "Ti": [2.6]}, "largest_move_of_a_host_atom_Å": 0.8, "the_cell's_moment_μB": 1, "moment_on_the_guest_μB": 0.01, "highest_filled_orbital": {"eV": 2.91, "percent_on_the_guest": 1}, "lowest_empty_orbital": {"eV": 4.17, "percent_on_the_guest": 0}}}}, "DD-RSH-CAM": {"moments_and_shares": "Hirshfeld's and Voronoi's, in our DFT code", "by_charge": {"+4": {"is_settled": false, "nearest_atoms_Å": {"O": [1.26, 1.26, 1.29], "Ti": [2.61]}, "largest_move_of_a_host_atom_Å": 0.79, "the_cell's_moment_μB": 0, "highest_filled_orbital": {"eV": -0.11, "percent_on_the_guest": 0}, "lowest_empty_orbital": {"eV": 5.09, "percent_on_the_guest": 0}}, "+3": {"is_settled": false, "nearest_atoms_Å": {"O": [1.26, 1.26, 1.29], "Ti": [2.6]}, "largest_move_of_a_host_atom_Å": 0.81, "the_cell's_moment_μB": 1, "moment_on_the_guest_μB": 0.01, "highest_filled_orbital": {"eV": 2.53, "percent_on_the_guest": 1}, "lowest_empty_orbital": {"eV": 5.16, "percent_on_the_guest": 0}}, "0": {"is_settled": false, "nearest_atoms_Å": {"O": [1.2], "Ti": [2.07, 2.09, 2.22]}, "largest_move_of_a_host_atom_Å": 1.26, "the_cell's_moment_μB": 0, "highest_filled_orbital": {"eV": 2.19, "percent_on_the_guest": 29}, "lowest_empty_orbital": {"eV": 4.87, "percent_on_the_guest": 23}}}}}, "structure": {"host": {"relaxed_in": "r²SCAN", "relaxed_by": "our DFT code", "origin_choice": 2, "cell": {"a": 3.778, "c": 9.58}, "sites": [["Ti", "4a", 0, 0.75, 0.125], ["O", "8e", 0, 0.25, 0.0823]], "starting_structure": "a measured one from the Crystallography Open Database"}, "defect_in_r²SCAN": {"supercell_vectors_Å": [[0.0, 0.0, 9.58], [-7.555, 7.555, 0.0], [-9.444, -1.889, 4.79]], "the_16_nearest_atoms_from_the_guest_by_charge_Å": {"+4": [["O", -0.52, 1.16, 0.09], ["O", -0.52, -1.17, 0.13], ["O", 1.29, -0.01, -0.24], ["Ti", 1.53, 2.09, -0.07], ["Ti", 1.57, -2.11, -0.08], ["O", -2.76, 0.02, -0.54], ["O", -0.49, 0.02, 2.78], ["O", -0.53, 0.01, -2.84], ["Ti", 1.41, 0.0, -2.59], ["O", 1.29, -1.96, 1.81], ["O", 1.27, 1.97, 1.83], ["O", 1.39, 1.85, -1.99], ["O", 1.43, -1.84, -2.0], ["Ti", -0.51, -1.89, 2.46], ["Ti", -2.58, -1.82, -0.11], ["Ti", -0.55, 1.92, 2.51]], "0": [["O", -0.18, 0.2, -1.2], ["Ti", -0.19, -2.0, -0.45], ["Ti", -0.19, 2.08, -0.32], ["Ti", -0.19, 0.11, 2.19], ["O", -0.29, -1.82, 1.71], ["O", 1.69, -1.81, -0.78], ["O", -0.24, 2.01, 1.69], ["O", 1.69, 2.01, -0.76], ["O", -2.06, -1.73, -0.78], ["O", -2.06, 1.99, -0.75], ["O", 1.7, 0.07, 2.46], ["O", -0.19, -2.07, -2.45], ["O", -2.08, 0.12, 2.46], ["O", -0.2, 2.32, -2.46], ["O", 1.63, 0.09, -3.15], ["O", 3.56, 0.1, 0.06]]}}}, "notes": {"on all the methods": ["Charges from +4 to 0 were calculated, in a supercell of 72 atoms whose images lie 9.6 Å apart. There, at one mean-value k-point, away from Γ, VASP relaxed 82 defect structures with PBEsol, and then, with r²SCAN, the best at each charge that the defect held. A relaxation stops, often at its first step in the second functional, once it is predicted to gain under 4 meV more in the first or 8 meV in the second (16 after its first step), and that gain is counted. One that runs out of steps may have up to 50 meV left. The size correction (after Kumagai and Oba) uses a static permittivity of 27 to 58 by axis. Of the structures in PBEsol, 48 began from random places, at charges of +4, +2, +1 and 0, and nine of these came to no usable end. Where PBEsol left other forms near the best there, the lowest few were relaxed in r²SCAN too. Last, seven in PBEsol began from the best structure of a nearby charge. That stage, with its finds carried to nearby charges, lowered the first supercell's own state by 0.60 eV at +4 and 0.12 eV at 0.", "Only its likeliest places and some random ones were calculated, so a lower one may have been missed.", "A guest that takes a host atom's site, and leaves that atom between the others, can count as this defect too, but the search often misses such forms. The values aren't compared with those of the two as separate defects, which may cost less.", "Only the nearest neighbours are listed, so longer bonds may be left out.", "Every value leaves out spin–orbit coupling, which in r²SCAN hardly changes the host's gap.", "The host was relaxed with its symmetry kept. On a coarser k-mesh that both codes took, VASP's gap with the supercell's PAW files differs from our DFT code's in HSE06 by −0.082 eV (−2.3%), and in DD-RSH-CAM by −0.095 eV (−2.1%). The conduction-band bottom is set by our DFT code's gap, so depths below it from VASP's cells would change by as much against VASP's own.", "DD-RSH-CAM's share of exact exchange comes from the electronic permittivity in r²SCAN, and wasn't made self-consistent. Fitted to the screening in the random-phase approximation on r²SCAN's bands, its inverse range is 1.39 Å⁻¹.", "The search can still miss a lower structure. In 91 settled defects of a random sample, twelve further random starting structures at each charge that they held lowered the least energy at some Fermi level by over 0.1 eV in 11, in r²SCAN's first supercell. The median of those falls was 0.4 eV (17% of the gap), and the largest 1.9 eV. Counting unstable charges too, 27 of 424 states fell by over 0.1 eV. This record's values include no such further random structures.", "At a charge of 0, the stage with random starts replaced the search's earlier state, for a gain of under 0.5 eV. That earlier state didn't go on to any larger supercell or hybrid, where it could be the lower. ", "To scale any error here, 0.1 eV is 2.8% of this crystal's gap in HSE06. The tests and other runs of ours that the methods' notes cite mostly used earlier builds of the programs."], "on r²SCAN": ["Aligned by the mean electrostatic potential, HSE06's valence-band top lies 0.63 eV below r²SCAN's, and its conduction-band bottom 0.49 eV above r²SCAN's, whose gap is 2.51 eV with the supercell's settings. Unless it is said below, a deep level stays put while those edges move, so its depth changes by that edge's shift.", "With r²SCAN, VASP also relaxed the states that are stable or nearly so in a larger supercell, of 144 atoms whose images lie 12.2 Å apart, and corrected them likewise. That changed their energies by +0.22 eV at +4, +0.04 eV at +3, +0.03 eV at +2, +0.04 eV at +1 and −0.02 eV at 0. One more state was run in that cell, but at a charge of +3, a carrier that was held in the first cell didn't stay localised there by our test, which can be too strict, so its energy is less sure. The results include those changes, while the structures are the first cell's. Any other charge takes the change of the nearest one that was repeated. Counting from the valence-band top, the first cell alone gave (+4/0) unsettled at 3.56 eV. A still larger cell might move the formation energy by up to as much again, either way.", "The level (+4/0) is where those two charges cross, but the charge +1 may be stable between them, since its electron might trap itself in so polar a crystal, and no distortion that would trap it was calculated. The charge of 0 may not be stable at all, since the state at a charge of +1 may lie lower.", "At a charge of +4, it has 3 O at 1.28 to 1.31 Å, and 2 O atoms have moved 0.7 to 0.8 Å towards it. At a charge of 0, it has 1 O at 1.23 Å, and one O atom has moved 1.3 Å away from it.", "At a charge of +2 it or the atoms near it can rearrange, but the best such structure that was found misses being stable by 0.17 eV where it comes nearest: it has 2 O at 1.28 Å, and one Ti atom has moved 0.9 Å away from it.", "The search stops at a charge of 0, though the defect may have room for more electrons. So a level may be missing, and the formation energy too high where the Fermi level is high.", "These further numbers aren't settled. By r²SCAN's own states, at +4, +3, +2, +1 and 0, (+4/0) lies 0.14 eV below the conduction-band bottom, and (+2/+1) lies 0.05 eV inside the conduction band.", "With the Fermi level less than 2.23 eV above the valence-band top its energy is below zero, so it would form until it had pushed the Fermi level back.", "The level (+4/0) lies inside r²SCAN's own conduction band, and would leave the gap if it moved with that edge to HSE06's. In such a compound of Ti, HSE06's gap may be too wide as well as too narrow, and the levels' depths err with it. The edges' error also passes into the formation energies of charged states, and of those with a shallow or localised carrier.", "The chemical potentials rest on energies at 0 K in r²SCAN, by our DFT code, of the elements, the host and any competing phases, each relaxed within its symmetry and searched for lower magnetic states in small cells. Those phases were picked from lists of known and predicted crystals by earlier calculations and learned potentials' estimates, so one may have been missed. Unmeasured cells that seem to be only the host with a little of the guest weren't counted."], "on HSE06": ["Our DFT code then relaxed the perfect cell and eight of the defect's structures in HSE06, on the same lattice. The perfect cell's atoms moved by up to 0.01 Å, which gained 0.06 eV, and the defect's structures were given the same moves beforehand. The valence-band top and the gap of 3.67 eV are HSE06's by our DFT code for the crystal's own cell, whose atoms were relaxed likewise, but on a k-mesh and with its symmetry kept. That widened the gap by 0.04 eV.", "At each structure's end our DFT code searched for a lower electronic state, with the net spin free. The atoms were held in that search, so it can miss a state that is lower only once they have moved. For the states that count it found none more than 0.03 eV lower.", "At a charge of +1 the defect was also relaxed from the structure and spin that it has in DD-RSH-CAM, which gave no clearly lower state that it holds tightly.", "With r²SCAN, VASP also relaxed the states that are stable or nearly so in a larger supercell, of 144 atoms whose images lie 12.2 Å apart, and corrected them likewise. That changed their energies by +0.22 eV at +4, +0.04 eV at +3, +0.03 eV at +2, +0.04 eV at +1 and −0.02 eV at 0. One more state was run in that cell, but at a charge of +3, a carrier that was held in the first cell didn't stay localised there by our test, which can be too strict, so its energy is less sure. HSE06 wasn't run in that cell, and its energies at those charges are given the same changes. Any other charge takes the change of the nearest one that was repeated.", "As the Fermi level rises through the gap, the defect's charge seems to go from +4 to +3, then +2, then +1, then 0. (+4/+3) lies 3.58 eV above the valence-band top and 0.09 eV below the conduction-band bottom. (+3/+2) isn't settled: at a charge of +2, a further electron may well be held like the one before it, but this method can't show by how much. (+2/+1) isn't settled: at a charge of +2, a further electron may well be held like the one before it, but this method can't show by how much. (+1/0) isn't settled: at a charge of +1, a further electron may well be held like the one before it, but this method can't show by how much. It isn't known whether the defect can turn negative.", "Counting from the valence-band top, the study from r²SCAN's energies, in HSE06's gap of 3.63 eV on r²SCAN's structure, has (+4/0) unsettled at 3.50 eV.", "At a charge of +3, with one unpaired electron and 81% of the atoms' spin on one Ti, it has 3 O at 1.27 to 1.30 Å, and 2 O atoms have moved 0.8 Å towards it. At a charge of +4, it has 3 O at 1.27 to 1.30 Å, and 2 O atoms have moved 0.8 Å towards it.", "At a charge of +2 it can rearrange, but the best such structure that was found misses being stable by 0.27 eV where it comes nearest: it has 2 O at 1.27 Å, and one Ti atom has moved 0.9 Å away from it.", "The defect's own relaxation in HSE06 gained 0.09 eV at +4, 0.10 eV at +3, 0.05 eV at +2, 0.08 eV at +1 and 0.03 eV at 0.", "The search stops at a charge of 0, though the defect may have room for more electrons. So a level may be missing where the Fermi level is high.", "These further numbers aren't settled. By HSE06's own states, at +4, +3, +2, +1 and 0, the metastable (+1/0) lies 0.23 eV below the conduction-band bottom, (+3/+2) lies 0.24 eV inside the conduction band and (+2/+1) lies 0.59 eV inside the conduction band.", "In such a compound of Ti, HSE06's gap may be too wide as well as too narrow, and the levels' depths err with it."], "on DD-RSH-CAM": ["Our DFT code then relaxed the perfect cell and seven of the defect's structures in DD-RSH-CAM, on the same lattice. The perfect cell's atoms moved by up to 0.03 Å, which gained 0.19 eV, and the defect's structures were given the same moves beforehand. The valence-band top and the gap of 4.66 eV are DD-RSH-CAM's by our DFT code for the crystal's own cell, whose atoms were relaxed likewise, but on a k-mesh and with its symmetry kept. That widened the gap by 0.09 eV. DD-RSH-CAM's share of exact exchange falls from 100% at short range to 17% at long range, which is the inverse of the crystal's electronic permittivity, and is half way between at 0.3 Å. Where a band edge is made of d levels whose shell isn't full, DD-RSH-CAM's gap can be far too wide: by 1 to 3 eV in the monoxides from MnO to NiO (Liu et al., 2020, J. Phys.: Condens. Matter 32, 015502). In our tests it is 0.7 eV too wide in TiO₂, whose shell is empty, and in LiCoO₂, whose cobalt has no moment, it is 6.5 eV where HSE06 gives 4.2.", "At each structure's end our DFT code searched for a lower electronic state, with the net spin free. The atoms were held in that search, so it can miss a state that is lower only once they have moved. For the states that count it found none more than 0.03 eV lower.", "With r²SCAN, VASP also relaxed the states that are stable or nearly so in a larger supercell, of 144 atoms whose images lie 12.2 Å apart, and corrected them likewise. That changed their energies by +0.22 eV at +4, +0.04 eV at +3, +0.03 eV at +2, +0.04 eV at +1 and −0.02 eV at 0. One more state was run in that cell, but at a charge of +3, a carrier that was held in the first cell didn't stay localised there by our test, which can be too strict, so its energy is less sure. DD-RSH-CAM wasn't run in that cell, and its energies at those charges are given the same changes. Any other charge takes the change of the nearest one that was repeated.", "As the Fermi level rises through the gap, the defect's charge seems to go from +4 to +3, then 0. (+4/+3) lies 3.79 eV above the valence-band top and 0.87 eV below the conduction-band bottom. (+3/0) isn't settled: at a charge of +1, its electron might trap itself in so polar a crystal, and no distortion that would trap it was calculated. The charge of 0 may not be stable at all, since the state at a charge of +1 may lie lower. No negative state was found to be stable in the gap.", "Counting from the valence-band top, the study from r²SCAN's energies, in HSE06's gap of 3.6 eV, has (+4/0) unsettled at 3.50 eV.", "At a charge of +3, with one unpaired electron and 85% of the atoms' spin on one Ti, it has 3 O at 1.26 to 1.29 Å, and 2 O atoms have moved 0.8 Å towards it. At a charge of +4, it has 3 O at 1.26 to 1.29 Å, and 2 O atoms have moved 0.8 Å towards it. At a charge of 0, it has 1 O at 1.20 Å, and one O atom has moved 1.3 Å away from it.", "At a charge of +2 it can rearrange, but the best such structure that was found misses being stable by 0.05 eV where it comes nearest: it has 2 O at 1.26 Å, and one Ti atom has moved 0.9 Å away from it.", "The defect's own relaxation in DD-RSH-CAM gained 0.22 eV at +4, 0.26 eV at +3, 0.10 eV at +2, 0.36 eV at +1 and 0.07 eV at 0.", "At a charge of +3 the defect can capture a hole from the valence-band top, which frees 3.79 eV. The atoms then move, by 1.3 amu^½ Å in mass-weighted distance, and give 1.10 eV to phonons, so the emission peaks at 2.69 eV. Of that relaxation, 0.32 eV is the correction for the cell's size, mostly for the ions' polarisation beyond it. The motion and its forces are only those within the cell. By the forces that set off that motion, the phonons' mean energy is 89 meV, and so the Huang–Rhys factor is 12. That makes the band 0.74 eV wide at half its height in the cold, and 0.76 eV at 300 K. The two states' parabolas cross 1.6 eV up, which is the classical barrier to capture without light. Any error in DD-RSH-CAM's gap passes into these energies. Stiff modes rule the phonons' mean energy, so the Huang–Rhys factor is a lower bound. This hybrid's light, as it's calculated here, wasn't checked against measurement. In r²SCAN a carrier at a charge of +3 didn't stay localised in the larger supercell. The hybrid wasn't run there, so the first cell's small size may be what holds its own, and this capture's numbers are less sure.", "The search stops at a charge of 0, though the defect may have room for more electrons. So a level may be missing where the Fermi level is high.", "These further numbers aren't settled. By DD-RSH-CAM's own states, at +4, +3, +2, +1 and 0, (+3/0) lies 0.08 eV below the conduction-band bottom, and (+2/+1) lies 0.24 eV inside the conduction band."]}, "run_times": ["HSE06 single point, with a search for lower states, in our DFT code (72 atoms): 17 s on one H200.", "HSE06 relaxation, with a search for lower states, in our DFT code (72 atoms): 12 s on one H200.", "HSE06 band edges of the host in our DFT code (6 atoms): 8 s on 16 vCPUs (AMD EPYC).", "HSE06 relaxation of the host's own cell in our DFT code (6 atoms): 70 s on 8 vCPUs (Intel Xeon).", "HSE06 band edges of the host in our DFT code (6 atoms): 18 s on 8 vCPUs (AMD EPYC).", "HSE06 relaxation, with a search for lower states, in our DFT code, 8 runs (73 atoms): 574 to 2,534 s each on 8 vCPUs (AMD EPYC, Intel Xeon).", "DD-RSH-CAM single point, with a search for lower states, in our DFT code (72 atoms): 22 s on one H200.", "DD-RSH-CAM relaxation, with a search for lower states, in our DFT code (72 atoms): 15 s on one H200.", "DD-RSH-CAM band edges of the host in our DFT code (6 atoms): 13 s on 16 vCPUs (AMD EPYC).", "DD-RSH-CAM relaxation of the host's own cell in our DFT code (6 atoms): 35 s on 8 vCPUs (AMD EPYC).", "DD-RSH-CAM band edges of the host in our DFT code (6 atoms): 32 s on 8 vCPUs (AMD EPYC).", "DD-RSH-CAM relaxation, with a search for lower states, in our DFT code, 7 runs (73 atoms): 1,743 to 7,093 s each on 8 vCPUs (Intel Xeon).", "DD-RSH-CAM single point, with a search for lower states, in our DFT code (73 atoms): 368 s on 8 vCPUs (Intel Xeon).", "HSE06 single point of a reference in our DFT code (4 atoms): 24 s on 8 vCPUs (AMD EPYC).", "r²SCAN single point, with a search for lower states, in our DFT code, 3 runs (72 to 73 atoms): 30 to 130 s each on 8 vCPUs (AMD EPYC, Intel Xeon).", "r²SCAN single point of a reference in our DFT code (4 atoms): 4 s on 8 vCPUs (AMD EPYC)."]}